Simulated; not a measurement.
{"series": "Responses to fields and strains: AlN with 4 X on cation sites, in a cell of 48 formula units, as a film at +2% strain", "what_changes": "the element X", "about": "These values are gathered from the members' own records, and the series may have further members that aren't given here. A pair of members is compared in the methods that have both. The methods disagree on it if two put it in opposite orders, each by more than any stated margin, and it's otherwise too close to tell if one is within that margin. Signs are counted likewise. A percentage is null where the mean size is within the margin. Agreement between methods doesn't show that they're right.", "quantities": [{"quantity": "the wurtzite phase's static permittivity along c", "methods_and_checks": ["DFT, for one domain at 0 K, from structures that the learned potential PET-MAD proposed. Each functional has its own relaxations. Against measurements, the static permittivity of stress-free cells in r²SCAN+rVV10 had errors of −35 to +15% (9 values) in AlN and its alloys."], "members": [{"member": "Sc", "r²SCAN+rVV10": 10.63, "r²SCAN": 10.63, "PBEsol": 11.46, "LDA": 11.19}, {"member": "B", "r²SCAN+rVV10": 9.93, "r²SCAN": 9.95, "PBEsol": 10.61, "LDA": 10.31}, {"member": "Y", "r²SCAN+rVV10": 10.77, "r²SCAN": 10.79, "PBEsol": 11.62, "LDA": 11.32}, {"member": "Gd", "r²SCAN+rVV10": 10.82, "r²SCAN": 10.83, "PBEsol": 11.64, "LDA": 11.35}, {"member": "La", "r²SCAN+rVV10": 11.8, "r²SCAN": 11.8, "PBEsol": 12.69, "LDA": 12.4}, {"member": "Lu", "r²SCAN+rVV10": 10.52, "r²SCAN": 10.52, "PBEsol": 11.32, "LDA": 11.04}, {"member": "In", "r²SCAN+rVV10": 9.88, "r²SCAN": 9.89, "PBEsol": 10.61, "LDA": 10.3}], "agreement": {"margin": 0.05, "all methods": {"on_each_member's_sign": {"agree": 7, "disagree": 0}, "on_each_pair's_order": {"agree": 19, "disagree": 0, "too_close_to_tell": 2}}, "r²SCAN against r²SCAN+rVV10": {"on_each_member's_sign": {"agree": 7, "disagree": 0}, "on_each_pair's_order": {"agree": 19, "disagree": 0, "too_close_to_tell": 2}, "mean_difference": 0.00857, "mean_absolute_difference_as_percent_of_the_mean_size": 0.1, "mean_absolute_difference_in_changes_between_members_as_percent_of_their_mean_size": 1.4}, "PBEsol against r²SCAN+rVV10": {"on_each_member's_sign": {"agree": 7, "disagree": 0}, "on_each_pair's_order": {"agree": 19, "disagree": 0, "too_close_to_tell": 2}, "mean_difference": 0.8, "mean_absolute_difference_as_percent_of_the_mean_size": 7.5, "mean_absolute_difference_in_changes_between_members_as_percent_of_their_mean_size": 11.6}, "LDA against r²SCAN+rVV10": {"on_each_member's_sign": {"agree": 7, "disagree": 0}, "on_each_pair's_order": {"agree": 19, "disagree": 0, "too_close_to_tell": 2}, "mean_difference": 0.509, "mean_absolute_difference_as_percent_of_the_mean_size": 4.8, "mean_absolute_difference_in_changes_between_members_as_percent_of_their_mean_size": 12.5}}}, {"quantity": "the wurtzite phase's e33, in C/m²", "methods_and_checks": ["DFT, for one domain at 0 K, from structures that the learned potential PET-MAD proposed. Each functional has its own relaxations. Against measurements, the constants e of stress-free cells in r²SCAN+rVV10 had errors of −13 to +24% (14 values) in AlN and its alloys."], "members": [{"member": "Sc", "r²SCAN+rVV10": 2.22, "r²SCAN": 2.16, "PBEsol": 2.35, "LDA": 2.44}, {"member": "B", "r²SCAN+rVV10": 1.88, "r²SCAN": 1.82, "PBEsol": 2.0, "LDA": 2.07}, {"member": "Y", "r²SCAN+rVV10": 2.1, "r²SCAN": 2.05, "PBEsol": 2.24, "LDA": 2.31}, {"member": "Gd", "r²SCAN+rVV10": 2.02, "r²SCAN": 1.97, "PBEsol": 2.16, "LDA": 2.23}, {"member": "La", "r²SCAN+rVV10": 1.92, "r²SCAN": 1.86, "PBEsol": 2.06, "LDA": 2.13}, {"member": "Lu", "r²SCAN+rVV10": 2.15, "r²SCAN": 2.09, "PBEsol": 2.27, "LDA": 2.35}, {"member": "In", "r²SCAN+rVV10": 1.82, "r²SCAN": 1.77, "PBEsol": 1.89, "LDA": 1.95}], "agreement": {"margin": 0.015, "all methods": {"on_each_member's_sign": {"agree": 7, "disagree": 0}, "on_each_pair's_order": {"agree": 21, "disagree": 0}}, "r²SCAN against r²SCAN+rVV10": {"on_each_member's_sign": {"agree": 7, "disagree": 0}, "on_each_pair's_order": {"agree": 21, "disagree": 0}, "mean_difference": -0.0557, "mean_absolute_difference_as_percent_of_the_mean_size": 2.8, "mean_absolute_difference_in_changes_between_members_as_percent_of_their_mean_size": 3.1}, "PBEsol against r²SCAN+rVV10": {"on_each_member's_sign": {"agree": 7, "disagree": 0}, "on_each_pair's_order": {"agree": 21, "disagree": 0}, "mean_difference": 0.123, "mean_absolute_difference_as_percent_of_the_mean_size": 6.1, "mean_absolute_difference_in_changes_between_members_as_percent_of_their_mean_size": 14.1}, "LDA against r²SCAN+rVV10": {"on_each_member's_sign": {"agree": 7, "disagree": 0}, "on_each_pair's_order": {"agree": 21, "disagree": 0}, "mean_difference": 0.196, "mean_absolute_difference_as_percent_of_the_mean_size": 9.7, "mean_absolute_difference_in_changes_between_members_as_percent_of_their_mean_size": 16.7}}}, {"quantity": "the wurtzite phase's d33 with its plane clamped, in pm/V", "methods_and_checks": ["DFT, for one domain at 0 K, from structures that the learned potential PET-MAD proposed. Each functional has its own relaxations. Against measurements, the constants d of stress-free cells in r²SCAN+rVV10 had errors of −22 to +28% (9 values) in AlN and its alloys."], "members": [{"member": "Sc", "r²SCAN+rVV10": 8.12, "r²SCAN": 7.84, "PBEsol": 9.56, "LDA": 9.56}, {"member": "B", "r²SCAN+rVV10": 5.55, "r²SCAN": 5.38, "PBEsol": 6.46, "LDA": 6.4}, {"member": "Y", "r²SCAN+rVV10": 7.42, "r²SCAN": 7.21, "PBEsol": 8.77, "LDA": 8.65}, {"member": "Gd", "r²SCAN+rVV10": 6.99, "r²SCAN": 6.79, "PBEsol": 8.27, "LDA": 8.17}, {"member": "La", "r²SCAN+rVV10": 6.56, "r²SCAN": 6.35, "PBEsol": 7.75, "LDA": 7.67}, {"member": "Lu", "r²SCAN+rVV10": 7.67, "r²SCAN": 7.44, "PBEsol": 8.99, "LDA": 8.92}, {"member": "In", "r²SCAN+rVV10": 5.76, "r²SCAN": 5.58, "PBEsol": 6.5, "LDA": 6.39}], "agreement": {"margin": 0.05, "all methods": {"on_each_member's_sign": {"agree": 7, "disagree": 0}, "on_each_pair's_order": {"agree": 20, "disagree": 0, "too_close_to_tell": 1}}, "r²SCAN against r²SCAN+rVV10": {"on_each_member's_sign": {"agree": 7, "disagree": 0}, "on_each_pair's_order": {"agree": 21, "disagree": 0}, "mean_difference": -0.211, "mean_absolute_difference_as_percent_of_the_mean_size": 3.1, "mean_absolute_difference_in_changes_between_members_as_percent_of_their_mean_size": 3.6}, "PBEsol against r²SCAN+rVV10": {"on_each_member's_sign": {"agree": 7, "disagree": 0}, "on_each_pair's_order": {"agree": 20, "disagree": 0, "too_close_to_tell": 1}, "mean_difference": 1.18, "mean_absolute_difference_as_percent_of_the_mean_size": 17.1, "mean_absolute_difference_in_changes_between_members_as_percent_of_their_mean_size": 25.1}, "LDA against r²SCAN+rVV10": {"on_each_member's_sign": {"agree": 7, "disagree": 0}, "on_each_pair's_order": {"agree": 20, "disagree": 0, "too_close_to_tell": 1}, "mean_difference": 1.1, "mean_absolute_difference_as_percent_of_the_mean_size": 16.0, "mean_absolute_difference_in_changes_between_members_as_percent_of_their_mean_size": 27.0}}}, {"quantity": "the wurtzite phase's thickness coupling kt², in %", "methods_and_checks": ["DFT, for one domain at 0 K, from structures that the learned potential PET-MAD proposed. Each functional has its own relaxations. Against measurements, the coupling of stress-free cells in r²SCAN+rVV10 had errors of −4 to +94% (7 values) in AlN and its alloys."], "members": [{"member": "Sc", "r²SCAN+rVV10": 16.1, "r²SCAN": 15.3, "PBEsol": 18.2, "LDA": 19.1}, {"member": "B", "r²SCAN+rVV10": 10.6, "r²SCAN": 10.0, "PBEsol": 12.1, "LDA": 12.7}, {"member": "Y", "r²SCAN+rVV10": 14.0, "r²SCAN": 13.4, "PBEsol": 16.0, "LDA": 16.6}, {"member": "Gd", "r²SCAN+rVV10": 12.9, "r²SCAN": 12.2, "PBEsol": 14.8, "LDA": 15.4}, {"member": "La", "r²SCAN+rVV10": 10.8, "r²SCAN": 10.2, "PBEsol": 12.4, "LDA": 13.0}, {"member": "Lu", "r²SCAN+rVV10": 15.0, "r²SCAN": 14.3, "PBEsol": 16.9, "LDA": 17.7}, {"member": "In", "r²SCAN+rVV10": 10.7, "r²SCAN": 10.1, "PBEsol": 11.6, "LDA": 12.0}], "agreement": {"margin": 0.15, "all methods": {"on_each_member's_sign": {"agree": 7, "disagree": 0}, "on_each_pair's_order": {"agree": 19, "disagree": 0, "too_close_to_tell": 2}}, "r²SCAN against r²SCAN+rVV10": {"on_each_member's_sign": {"agree": 7, "disagree": 0}, "on_each_pair's_order": {"agree": 19, "disagree": 0, "too_close_to_tell": 2}, "mean_difference": -0.657, "mean_absolute_difference_as_percent_of_the_mean_size": 5.1, "mean_absolute_difference_in_changes_between_members_as_percent_of_their_mean_size": 3.2}, "PBEsol against r²SCAN+rVV10": {"on_each_member's_sign": {"agree": 7, "disagree": 0}, "on_each_pair's_order": {"agree": 19, "disagree": 0, "too_close_to_tell": 2}, "mean_difference": 1.7, "mean_absolute_difference_as_percent_of_the_mean_size": 13.2, "mean_absolute_difference_in_changes_between_members_as_percent_of_their_mean_size": 17.3}, "LDA against r²SCAN+rVV10": {"on_each_member's_sign": {"agree": 7, "disagree": 0}, "on_each_pair's_order": {"agree": 19, "disagree": 0, "too_close_to_tell": 2}, "mean_difference": 2.34, "mean_absolute_difference_as_percent_of_the_mean_size": 18.2, "mean_absolute_difference_in_changes_between_members_as_percent_of_their_mean_size": 23.7}}}, {"quantity": "the wurtzite phase's C33, in GPa", "methods_and_checks": ["DFT, for one domain at 0 K, from structures that the learned potential PET-MAD proposed. Each functional has its own relaxations. Against measurements, the stiffness of stress-free cells in r²SCAN+rVV10 had errors of −16 to +14% (19 values) in AlN and its alloys."], "members": [{"member": "Sc", "r²SCAN+rVV10": 274.0, "r²SCAN": 276.0, "PBEsol": 246.0, "LDA": 255.0}, {"member": "B", "r²SCAN+rVV10": 338.0, "r²SCAN": 339.0, "PBEsol": 310.0, "LDA": 323.0}, {"member": "Y", "r²SCAN+rVV10": 283.0, "r²SCAN": 284.0, "PBEsol": 255.0, "LDA": 267.0}, {"member": "Gd", "r²SCAN+rVV10": 289.0, "r²SCAN": 290.0, "PBEsol": 261.0, "LDA": 273.0}, {"member": "La", "r²SCAN+rVV10": 293.0, "r²SCAN": 293.0, "PBEsol": 266.0, "LDA": 278.0}, {"member": "Lu", "r²SCAN+rVV10": 280.0, "r²SCAN": 281.0, "PBEsol": 253.0, "LDA": 264.0}, {"member": "In", "r²SCAN+rVV10": 317.0, "r²SCAN": 317.0, "PBEsol": 291.0, "LDA": 305.0}], "agreement": {"margin": 1.5, "all methods": {"on_each_member's_sign": {"agree": 7, "disagree": 0}, "on_each_pair's_order": {"agree": 21, "disagree": 0}}, "r²SCAN against r²SCAN+rVV10": {"on_each_member's_sign": {"agree": 7, "disagree": 0}, "on_each_pair's_order": {"agree": 21, "disagree": 0}, "mean_difference": 0.857, "mean_absolute_difference_as_percent_of_the_mean_size": 0.3, "mean_absolute_difference_in_changes_between_members_as_percent_of_their_mean_size": 2.9}, "PBEsol against r²SCAN+rVV10": {"on_each_member's_sign": {"agree": 7, "disagree": 0}, "on_each_pair's_order": {"agree": 21, "disagree": 0}, "mean_difference": -27.4, "mean_absolute_difference_as_percent_of_the_mean_size": 9.3, "mean_absolute_difference_in_changes_between_members_as_percent_of_their_mean_size": 3.3}, "LDA against r²SCAN+rVV10": {"on_each_member's_sign": {"agree": 7, "disagree": 0}, "on_each_pair's_order": {"agree": 21, "disagree": 0}, "mean_difference": -15.6, "mean_absolute_difference_as_percent_of_the_mean_size": 5.3, "mean_absolute_difference_in_changes_between_members_as_percent_of_their_mean_size": 8.7}}}]}